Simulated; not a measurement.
{"property": "formation energy and charge levels of a defect in a 2D semiconductor or insulator", "host": "monolayer MoSe₂ (2H)", "formula": "MoSe2", "defect": "an interstitial of Ru inside the layer", "symbol": "Ru_i", "series": ["Interstitials in monolayer MoSe₂, with what is put in changing", "Monolayers with Ru as an interstitial, with the host changing"], "method": "Plane-wave PAW DFT in our DFT code, on a free-standing monolayer that repeats only in its plane, with no symmetry and no vibrations. r²SCAN+rVV10 made 107 rough relaxations in a cell of 48 sites at one k-point, from different sites, remade bonds, random moves and net spins, and from the lowest neutral shapes among 120 relaxations in a learned potential. The search had no starts from the learned potential PET-MAD. In 3,051 other cases its starts gave a neutral form over 0.1 eV (4% of a typical gap) below the other first starts' in 1.0%, and such a form of another defect in 2.4%. That test covered only neutral states. r²SCAN+rVV10 relaxed the lowest few at each charge in the main cell of 108 sites at Γ, and HSE06, which has no dispersion here, relaxed the lowest few of those, and each charge's shape at the next. r²SCAN+rVV10 also tried HSE06's lowest. rev-vdW-DF2 relaxed only r²SCAN+rVV10's lowest, or failing that HSE06's. Each of these three functionals has its own lattice, which is held. Forces were brought under 0.025 eV/Å. The charges from −2 to +2 were tried. The screened hybrid is a single point on HSE06's structure. It is r²SCAN with a share of exact exchange that follows the sheet's calculated screening, from 6% at short range to 100% at long range. Spin–orbit coupling is only in the values that name it, which are single points with any moment along the normal. Each listed charge's lowest state in the main cell was tested by our DFT code's search for lower electronic states. A charged cell is corrected to a lone defect by our own form of the dielectric-slab correction (after Komsa and others, Phys. Rev. X 4, 031044), with r²SCAN+rVV10's static polarisabilities and the far atoms' potentials. The large cell has 243 sites.", "lab_check_and_known_error": "This kind missed its lab check for levels, sites and ionisation energies, and passed it for the type of doping. The levels were measured by tunnelling in Mo and W dichalcogenides on substrates, while these sheets are free, and are themselves uncertain by 0.1 to 0.35 eV. With spin–orbit shifts added, HSE06's one-electron levels missed 21 measured depths by 0.30 eV on average (14% of the gap, against a mark of 10%), mostly by being shallower, and ordered 87% of clearly different pairs rightly. Its charge transition levels missed 12 by 0.29 eV (15%), the screened hybrid's by 0.27 (14%), and both ordered only 55% rightly. HSE06 had the measured type of doping in 24 of 26 cases, and the site, shape or spin in 10 of 14, some of them measured on thicker crystals, and two hosts' ionisation energies missed by 3% on average. Before doubtful measurements were set aside those were 25 of 29, 10 of 15 and, for three hosts, 6%. No formation energy was checked against a measurement. In r²SCAN+rVV10, and mostly in Mo and W dichalcogenides, a cell about twice as large moved formation energies and levels by 0.02 eV on average (under 1% of the mean energy or gap), though a shallow carrier's can move by 0.2. In that functional VASP repeated 49 formation energies to 0.02 eV on average (0.7% of their mean size), and 99 levels to under 0.01 eV (0.3% of the gap). In 59 cases from across this kind, a search with three times the starts found an HSE06 state that was over 0.1 eV lower (4% of a typical gap) at 10 of 195 charges, by up to 0.85 eV, though at none in a Mo or W dichalcogenide.", "definitions": "A defect counts as named while its guests stay near their sites and no other atom leaves its own by most of a bond. Other defects of the same atoms, such as swaps, weren't searched in full. Charge transition levels are thermodynamic, between the lowest shapes and spins found at each charge, and include the weakly screened energy of charging a sheet in vacuum. Of the band gaps, only the screened hybrid's and G₀W₀'s have that energy too, so a level just beyond another method's edge (a negative depth) can be inside a free sheet's gap. The screened hybrid's depths can be a few tenths of an eV too large, as its gap is mostly wider than G₀W₀'s and lacks spin–orbit coupling. A substrate or a dielectric would narrow the gap, and make donors and acceptors shallower. A carrier spreads over the cell if its mean weight on the outer half of the atoms is over 60% of that on all. A charge that is only such a carrier isn't counted, and a method that doesn't hold a charge has no value for its levels. A defect that is positive at mid-gap acts as a donor, and one that is negative as an acceptor, while a neutral one may still be a deep trap. There two charges are given where a level lies within 0.1 eV, and a neutral defect's spread carrier counts as given up. The screening length is 2π times the in-plane polarisability. One-electron levels are Kohn–Sham eigenvalues above that method's valence band, aligned by the far atoms with no charge correction. They're among the ten bands on either side of the last filled one, less those that spread over the cell. Without spin or spin–orbit coupling each holds two electrons. HSE06's solid reservoirs have r²SCAN+rVV10's cells, which are scaled to its own minimum unless they hold layers, chains or molecules. In a limit that is rich in one of the host's elements, the monolayer sets the other's, and no further compound is considered. A method in which the monolayer is unstable against its elements has no such limits. Heights count from the bent sheet, and nearest atoms are in Å from the defect's middle, with z along the normal. Moments are Hirshfeld's. A small v is a vacancy.", "notes": ["HSE06 suits metals poorly, so its formation energies that rest on metallic Ru are less sure, though the levels don't rest on that. In HSE06, r²SCAN+rVV10 and rev-vdW-DF2 that metal has a cohesion of about 5.3, 6.7 and 7.2 eV an atom.", "In HSE06 and r²SCAN+rVV10 neutral Ru_i is metastable, since the same atoms are lower as another defect, which is described at the end. No barrier between them was calculated, and no other neutral value is of that form.", "Ru_i(0) is counted, in r²SCAN+rVV10 and the runs that start from it, with another shape. There: One Ru lies 1.39 Å from the sheet's middle plane, in a hollow, with 3 Mo at 2.15 and 2.85 (×2) Å and 4 Se at 2.34 (×2), 2.77 and 2.98 Å. Of the host's atoms, these have drawn apart: Mo–Se from 2.53 to 3.52 Å (×2). The sheet bends by 0.2 Å across the cell.", "In HSE06 the level to the charge -2 lies well inside the conduction band, and isn't listed."], "host_values": {"lattice_constants_Å": {"HSE06": [3.281], "r²SCAN+rVV10": [3.304], "rev-vdW-DF2": [3.304]}, "bonds_in_HSE06_Å": {"Mo–Se": [2.51]}, "band_gap_eV": {"HSE06": 1.98, "screened hybrid": 2.44, "r²SCAN+rVV10": 1.57, "rev-vdW-DF2": 1.49, "r²SCAN+rVV10 with spin–orbit coupling": 1.46, "G₀W₀ from r²SCAN, on HSE06's structure": 2.18}, "valence_band_from_the_vacuum_eV": {"HSE06": -5.72, "screened hybrid": -5.99, "r²SCAN+rVV10": -5.58, "rev-vdW-DF2": -5.53, "r²SCAN+rVV10 with spin–orbit coupling": -5.48}, "static_screening_length_in_r²SCAN+rVV10_Å": 49.5, "carriers_trapped_by_the_perfect_sheet": {"about": "In the same cells and methods, the sheet with no defect was searched for a pair of holes or of electrons that traps itself, from joined atoms and broken bonds, and in HSE06 for a single carrier, from a few distortions. A positive depth means that they are lower trapped than in the band, and a negative one that the state is metastable. No barrier to trapping was calculated, and none of this was checked against a measurement.", "states": [{"carriers": "an electron", "structure_in_HSE06": "No bond is made or broken. The largest moment is 0.53 μB, on Mo.", "transition": "(0/-1)", "below_the_conduction_band_eV": {"HSE06": -0.29, "screened hybrid": -0.07}}]}, "formation_energy_eV_per_formula_unit": {"HSE06": -2.31, "r²SCAN+rVV10": -2.05, "rev-vdW-DF2": -1.85}}, "formation_energy_when_neutral_eV": {"caution": "Some of these results are doubtful; see the notes after them.", "from hcp Ru": {"HSE06": 4.27, "r²SCAN+rVV10": 4.44, "rev-vdW-DF2": 4.33, "r²SCAN+rVV10 in the large cell": 4.42}, "notes_on_the_results": {"caution": ["At the charge 0, r²SCAN+rVV10 has another shape or spin than HSE06, and rev-vdW-DF2 starts from that. At the charge 0 the same atoms were 0.2 eV lower as another defect, in HSE06, which isn't counted."]}}, "energy_released_as_the_free_neutral_atom_joins_the_sheet_eV": {"HSE06": 1.01, "r²SCAN+rVV10": 2.23, "rev-vdW-DF2": 2.83, "r²SCAN+rVV10 in the large cell": 2.25}, "charge_with_the_Fermi_level_at_mid_gap": {"HSE06": "0", "screened hybrid": "0", "r²SCAN+rVV10": "0", "rev-vdW-DF2": "0"}, "charges_stable_within_the_gap": {"HSE06": [1, 0, -1], "screened hybrid": [1, 0, -1]}, "charge_transition_levels": [{"transition": "(+2/+1)", "caution": "Some of these results are doubtful; see the notes after them.", "from_the_vacuum_eV": {"HSE06": -6.07, "screened hybrid": -6.08, "r²SCAN+rVV10": -6.15, "rev-vdW-DF2": -6.12, "r²SCAN+rVV10 with spin–orbit coupling": -6.15, "r²SCAN+rVV10 in the large cell": -6.18}, "above_the_valence_band_eV": {"HSE06": -0.35, "screened hybrid": -0.1, "r²SCAN+rVV10": -0.57, "rev-vdW-DF2": -0.59, "r²SCAN+rVV10 with spin–orbit coupling": -0.67, "r²SCAN+rVV10 in the large cell": -0.6}, "below_the_conduction_band_eV": {"HSE06": 2.33, "screened hybrid": 2.53, "r²SCAN+rVV10": 2.14, "rev-vdW-DF2": 2.08, "r²SCAN+rVV10 with spin–orbit coupling": 2.13, "r²SCAN+rVV10 in the large cell": 2.17}, "notes_on_the_results": {"caution": ["At the charge +2 the same atoms were 0.2 eV lower as another defect, in r²SCAN+rVV10's rough search, which isn't counted. At the charge +1 the same atoms were 0.2 eV lower as another defect, in r²SCAN+rVV10's rough search, which isn't counted."]}}, {"transition": "(+1/0)", "caution": "Some of these results are doubtful; see the notes after them.", "from_the_vacuum_eV": {"HSE06": -5.44, "screened hybrid": -5.42, "r²SCAN+rVV10": -5.47, "rev-vdW-DF2": -5.57, "r²SCAN+rVV10 with spin–orbit coupling": -5.45, "r²SCAN+rVV10 in the large cell": -5.42}, "above_the_valence_band_eV": {"HSE06": 0.28, "screened hybrid": 0.56, "r²SCAN+rVV10": 0.11, "rev-vdW-DF2": -0.04, "r²SCAN+rVV10 with spin–orbit coupling": 0.03, "r²SCAN+rVV10 in the large cell": 0.16}, "below_the_conduction_band_eV": {"HSE06": 1.69, "screened hybrid": 1.87, "r²SCAN+rVV10": 1.46, "rev-vdW-DF2": 1.53, "r²SCAN+rVV10 with spin–orbit coupling": 1.43, "r²SCAN+rVV10 in the large cell": 1.41}, "notes_on_the_results": {"caution": ["At the charge 0, r²SCAN+rVV10 has another shape or spin than HSE06, and rev-vdW-DF2 starts from that. At the charge +1 the same atoms were 0.2 eV lower as another defect, in r²SCAN+rVV10's rough search, which isn't counted. At the charge 0 the same atoms were 0.2 eV lower as another defect, in HSE06, which isn't counted."]}}, {"transition": "(0/-1)", "caution": "Some of these results are doubtful; see the notes after them.", "from_the_vacuum_eV": {"HSE06": -4.45, "screened hybrid": -4.63, "r²SCAN+rVV10": -4.48, "rev-vdW-DF2": -4.44, "r²SCAN+rVV10 with spin–orbit coupling": -4.48, "r²SCAN+rVV10 in the large cell": -4.5}, "above_the_valence_band_eV": {"HSE06": 1.28, "screened hybrid": 1.35, "r²SCAN+rVV10": 1.1, "rev-vdW-DF2": 1.09, "r²SCAN+rVV10 with spin–orbit coupling": 1.0, "r²SCAN+rVV10 in the large cell": 1.08}, "below_the_conduction_band_eV": {"HSE06": 0.7, "screened hybrid": 1.08, "r²SCAN+rVV10": 0.47, "rev-vdW-DF2": 0.4, "r²SCAN+rVV10 with spin–orbit coupling": 0.46, "r²SCAN+rVV10 in the large cell": 0.49}, "notes_on_the_results": {"caution": ["At the charge 0, r²SCAN+rVV10 has another shape or spin than HSE06, and rev-vdW-DF2 starts from that. At the charge 0 the same atoms were 0.2 eV lower as another defect, in HSE06, which isn't counted."]}}], "agreement_of_the_methods": "HSE06, r²SCAN+rVV10 and rev-vdW-DF2 agree on the sign of the formation energy from the elements, and span 0.17 eV, or 4% of the largest. HSE06, screened hybrid, r²SCAN+rVV10 and rev-vdW-DF2 agree on its charge at mid-gap. From the vacuum, the 4 functionals' (+2/+1) levels span 0.08 eV, or 4% of HSE06's gap. From the vacuum, the 4 functionals' (+1/0) levels span 0.15 eV, or 8% of HSE06's gap. From the vacuum, the 4 functionals' (0/-1) levels span 0.19 eV, or 10% of HSE06's gap.", "states": [{"charge": 2, "method": "HSE06", "net_spin_μB": 0, "structure": "One Mo lies 0.10 Å from the sheet's middle plane, in a hollow, with 1 Ru at 2.35 Å, 2 Mo at 2.45 Å and 6 Se at 2.49 (×2), 2.51, 2.59 (×2) and 2.61 Å. One Ru lies 0.17 Å along the normal and 0.67 Å sideways from a site of Mo, with 5 Se at 2.34 (×2), 2.61, 2.81 and 2.93 Å and 4 Mo at 2.35, 2.77, 2.92 and 3.14 Å. From it, that site's other neighbours are 1 Se at 3.39 Å.", "Bader_charges_e": ["Mo +0.94", "Ru +0.09"], "one_electron_levels_in_the_gap_eV": {"HSE06": ["1.12: empty, 55% on Mo, 32% on Se, 13% on Ru", "1.41: empty, 52% on Mo, 32% on Se, 16% on Ru", "1.57: empty, 53% on Mo, 30% on Se, 17% on Ru", "1.68: empty, 64% on Mo, 26% on Se, 9% on Ru", "1.77: empty, 72% on Mo, 26% on Se", "1.96: empty, 48% on Mo, 42% on Se, 11% on Ru"], "r²SCAN+rVV10 with spin–orbit coupling": ["0.67 (×2): empty", "0.90 (×2): empty", "1.01 (×2): empty", "1.14 (×2): empty", "1.25 (×2): empty", "1.40 (×2): empty"]}, "charge_correction_eV": 2.88, "nearest_atoms": ["Mo -1.08 0.44 -0.13", "Ru 1.08 -0.44 0.17", "Se 2.35 -1.43 1.87", "Se 2.26 -1.36 -1.63", "Mo -1.19 2.89 -0.06", "Mo -3.29 -0.63 -0.08", "Se 0.49 1.58 -1.69", "Se -1.32 -1.36 1.57", "Se -1.53 -1.40 -1.78", "Se 0.43 1.62 1.62", "Se -2.86 1.52 -1.67", "Se -2.83 1.48 1.51", "Mo 3.85 -0.39 0.08", "Mo 2.13 -3.16 0.05", "Mo 2.13 2.52 0.02", "Mo -1.31 -3.26 -0.06", "Se 3.77 1.56 1.69", "Se 3.77 1.52 -1.60"], "next_states_found": [{"higher_by_eV": {"HSE06": 0.15}, "net_spin_μB": 2, "structure": "One Ru lies in the sheet's middle plane, in a hollow, with 3 Mo at 2.40 Å and 6 Se at 2.50 Å. Of the host's atoms, these have drawn together: Mo–Mo from 3.28 to 2.92 Å (×6)."}, {"higher_by_eV": {"HSE06": 0.26}, "net_spin_μB": 0, "structure": "One Mo lies in the sheet's middle plane, in a hollow, with 1 Ru at 2.31 Å, 6 Se at 2.48 (×2), 2.64 (×2) and 2.72 (×2) Å and 3 Mo at 2.52, 2.55 and 3.58 Å. One Ru lies 1.12 Å sideways from a site of Mo, with 4 Mo at 2.31, 2.65, 2.67 and 3.45 Å and 6 Se at 2.41 (×2), 2.55 (×2) and 3.12 (×2) Å. From it, that site's other neighbours are 2 Se at 3.71 Å."}]}, {"charge": 1, "method": "HSE06", "net_spin_μB": 1, "structure": "One Mo lies in the sheet's middle plane, in a hollow, with 1 Ru at 2.30 Å, 6 Se at 2.48 (×2), 2.64 (×2) and 2.71 (×2) Å and 3 Mo at 2.52, 2.54 and 3.59 Å. One Ru lies 1.10 Å sideways from a site of Mo, with 4 Mo at 2.30, 2.64, 2.67 and 3.44 Å and 6 Se at 2.40 (×2), 2.55 (×2) and 3.15 (×2) Å. From it, that site's other neighbours are 2 Se at 3.68 Å.", "largest_moments_μB": ["Mo 0.40", "Mo 0.30", "Mo 0.20", "Mo 0.11", "Ru -0.10"], "Bader_charges_e": ["Mo +0.99", "Ru +0.05"], "one_electron_levels_in_the_gap_eV": {"HSE06": ["0.09: up, filled, 71% on Mo, 28% on Se", "1.14: up, empty, 57% on Mo, 29% on Se, 14% on Ru", "1.49: up, empty, 68% on Mo, 28% on Se", "1.93: up, empty, 72% on Mo, 26% on Se", "0.86: down, empty, 68% on Mo, 28% on Se", "1.37: down, empty, 63% on Mo, 29% on Se, 8% on Ru", "1.71: down, empty, 70% on Mo, 26% on Se"], "r²SCAN+rVV10 with spin–orbit coupling": ["0.03: filled", "0.42: empty", "0.70: empty", "0.86: empty", "1.08: empty", "1.22: empty", "1.45: empty"]}, "charge_correction_eV": 0.72, "nearest_atoms": ["Mo -1.15 0.08 0.00", "Ru 1.15 -0.08 0.00", "Se 2.01 -1.55 1.68", "Se 2.01 -1.55 -1.68", "Se -1.72 -1.64 1.70", "Se -1.72 -1.64 -1.70", "Mo -3.48 -0.86 0.00", "Mo -1.45 2.60 0.00", "Se 0.21 1.57 1.70", "Se 0.21 1.57 -1.70", "Mo 1.83 2.47 0.00", "Mo 3.74 -0.73 0.00", "Se -3.04 1.23 1.57", "Se -3.04 1.23 -1.57", "Se 3.50 1.29 1.59", "Se 3.50 1.29 -1.59", "Mo 1.88 -3.44 0.00", "Mo -1.57 -3.49 0.00"], "next_states_found": [{"higher_by_eV": {"HSE06": 0.02}, "net_spin_μB": 1, "structure": "One Ru lies 1.55 Å from the sheet's middle plane, in a hollow, with 3 Mo at 2.20 and 2.95 (×2) Å and 4 Se at 2.34 (×2) and 2.66 (×2) Å. Of the host's atoms, these have drawn apart: Mo–Se from 2.51 to 3.52 Å (×2). The sheet bends by 0.1 Å across the cell."}, {"higher_by_eV": {"HSE06": 0.36}, "net_spin_μB": 3, "structure": "One Ru lies in the sheet's middle plane, in a hollow, with 3 Mo at 2.39 Å and 6 Se at 2.50 Å."}]}, {"charge": 0, "method": "HSE06", "net_spin_μB": 0, "structure": "One Mo lies in the sheet's middle plane, in a hollow, with 1 Ru at 2.30 Å, 6 Se at 2.47 (×2), 2.63 (×2) and 2.70 (×2) Å and 3 Mo at 2.51 (×2) and 3.55 Å. One Ru lies 1.02 Å sideways from a site of Mo, with 4 Mo at 2.30, 2.70 (×2) and 3.30 Å and 4 Se at 2.37 (×2) and 2.54 (×2) Å. From it, that site's other neighbours are 2 Se at 3.63 Å.", "Bader_charges_e": ["Mo +0.99", "Ru +0.06"], "one_electron_levels_in_the_gap_eV": {"HSE06": ["0.02: filled, 62% on Mo, 30% on Se, 8% on Ru", "0.35: filled, 69% on Mo, 28% on Se", "1.49: empty, 60% on Mo, 30% on Se, 10% on Ru", "1.75: empty, 67% on Mo, 28% on Se, 5% on Ru"], "r²SCAN+rVV10 with spin–orbit coupling": ["0.18 (×2): filled", "0.79 (×2): empty"]}, "nearest_atoms": ["Mo -1.15 0.12 0.00", "Ru 1.15 -0.12 0.00", "Se 2.08 -1.49 1.70", "Se 2.08 -1.49 -1.70", "Se -1.71 -1.58 1.71", "Se -1.71 -1.58 -1.71", "Mo -3.47 -0.83 0.00", "Mo -1.40 2.63 0.00", "Se 0.26 1.57 1.69", "Se 0.26 1.57 -1.69", "Mo 3.77 -0.67 0.00", "Mo 1.91 2.47 0.00", "Se -3.01 1.27 1.57", "Se -3.01 1.27 -1.57", "Se 3.58 1.35 1.60", "Se 3.58 1.35 -1.60", "Mo 1.87 -3.34 0.00", "Mo -1.48 -3.42 0.00"], "next_states_found": [{"higher_by_eV": {"HSE06": 0.06}, "net_spin_μB": 0, "structure": "One Ru lies 1.39 Å from the sheet's middle plane, in a hollow, with 3 Mo at 2.13 and 2.85 (×2) Å and 4 Se at 2.34 (×2), 2.80 and 2.91 Å. Of the host's atoms, these have drawn apart: Mo–Se from 2.51 to 3.51 Å (×2). The sheet bends by 0.2 Å across the cell."}, {"higher_by_eV": {"HSE06": 0.2}, "net_spin_μB": 2, "structure": "One Ru lies 1.49 Å from the sheet's middle plane, in a hollow, with 3 Mo at 2.17 and 2.83 (×2) Å and 4 Se at 2.34 (×2), 2.55 and 3.08 Å. Of the host's atoms, these have drawn apart: Mo–Se from 2.51 to 3.44 Å and Mo–Se from 2.51 to 3.45 Å. The sheet bends by 0.2 Å across the cell."}]}, {"charge": -1, "method": "HSE06", "net_spin_μB": 1, "structure": "One Ru lies 1.33 Å from the sheet's middle plane, in a hollow, with 3 Mo at 2.12 and 2.77 (×2) Å and 3 Se at 2.34 (×2) and 2.67 Å. Of the host's atoms, these have drawn apart: Mo–Se from 2.51 to 3.47 Å (×2). The sheet bends by 0.2 Å across the cell.", "largest_moments_μB": ["Ru 0.56", "Mo 0.17", "Mo 0.17"], "Bader_charges_e": ["Ru -0.02"], "one_electron_levels_in_the_gap_eV": {"HSE06": ["0.12: up, filled, 63% on Mo, 31% on Se, 6% on Ru", "0.30: up, filled, 53% on Mo, 35% on Se, 12% on Ru", "0.55: up, filled, 51% on Mo, 29% on Se, 20% on Ru", "0.21: down, filled, 51% on Mo, 37% on Se, 12% on Ru", "0.44: down, filled, 54% on Mo, 33% on Se, 13% on Ru", "1.82: down, empty, 40% on Mo, 35% on Ru, 25% on Se"], "r²SCAN+rVV10 with spin–orbit coupling": ["0.09: filled", "0.17: filled", "0.29: filled", "0.39: filled", "0.59: filled", "1.25: empty"]}, "charge_correction_eV": 0.72, "nearest_atoms": ["Ru 0.00 0.00 1.44", "Mo 0.00 1.44 -0.12", "Se 2.24 0.06 2.14", "Se -2.24 0.06 2.14", "Se 0.00 -2.63 1.88", "Mo 1.85 -1.72 0.32", "Mo -1.85 -1.72 0.32", "Se 0.00 3.19 1.64", "Se 1.70 0.19 -1.43", "Se -1.70 0.19 -1.43", "Se 0.00 -2.49 -1.30", "Mo 3.37 1.18 0.14", "Mo -3.37 1.18 0.14"], "next_states_found": [{"higher_by_eV": {"HSE06": 0.21}, "net_spin_μB": 1, "structure": "One Mo lies in the sheet's middle plane, in a hollow, with 1 Ru at 2.26 Å, 6 Se at 2.47 (×2), 2.64 (×2) and 2.75 (×2) Å and 3 Mo at 2.53, 2.55 and 3.59 Å. One Ru lies 1.11 Å sideways from a site of Mo, with 4 Mo at 2.26, 2.66 (×2) and 3.47 Å and 6 Se at 2.39 (×2), 2.53 (×2) and 3.15 (×2) Å. From it, that site's other neighbours are 2 Se at 3.67 Å."}]}], "lowest_neutral_shapes_of_the_search": [{"method": "r²SCAN+rVV10, roughly, in the small cell", "above_the_lowest_eV": 0.0, "net_spin_μB": 0, "structure": "One Ru lies 1.35 Å from the sheet's middle plane, in a hollow, with 3 Mo at 2.15, 2.83 and 2.85 Å and 4 Se at 2.33 (×2), 2.79 and 2.88 Å. Of the host's atoms, these have drawn apart: Mo–Se from 2.53 to 3.54 Å and Mo–Se from 2.53 to 3.55 Å."}, {"method": "r²SCAN+rVV10, roughly, in the small cell", "above_the_lowest_eV": 0.18, "net_spin_μB": 0, "structure": "One Mo lies 0.30 Å from the sheet's middle plane, in a hollow, with 1 Ru at 2.27 Å, 6 Se at 2.49 (×2), 2.69 (×2) and 2.75 (×2) Å and 3 Mo at 2.50 (×2) and 3.67 Å. One Ru lies 0.64 Å along the normal and 0.53 Å sideways from a site of Mo, with 5 Mo at 2.27, 2.90, 2.92, 3.44 and 3.51 Å and 4 Se at 2.36, 2.41 and 2.51 (×2) Å. From it, that site's other neighbours are 2 Se at 3.60 Å. The sheet bends by 0.2 Å across the cell."}, {"method": "r²SCAN+rVV10, roughly, in the small cell", "above_the_lowest_eV": 0.22, "net_spin_μB": 0, "structure": "One Mo lies in the sheet's middle plane, in a hollow, with 1 Ru at 2.27 Å, 6 Se at 2.48 (×2), 2.64 (×2) and 2.74 (×2) Å and 3 Mo at 2.50, 2.54 and 3.59 Å. One Ru lies 1.08 Å sideways from a site of Mo, with 4 Mo at 2.27, 2.65 (×2) and 3.39 Å and 4 Se at 2.39 (×2) and 2.56 (×2) Å. From it, that site's other neighbours are 2 Se at 3.62 Å."}, {"method": "r²SCAN+rVV10, roughly, in the small cell", "above_the_lowest_eV": 0.42, "net_spin_μB": 2, "structure": "One Ru lies 1.37 Å from the sheet's middle plane, in line with a site of Mo along the normal, with 7 Mo at 2.22, 3.59 (×5) and 3.60 Å and 3 Se at 2.32 Å. Of the host's atoms, these have drawn apart: Mo–Se from 2.53 to 3.57 Å (×2) and Mo–Se from 2.53 to 3.58 Å."}], "the_same_neutral_atoms_as_another_defect": {"lower_by_eV": {"HSE06": 0.23, "r²SCAN+rVV10": 0.36}, "method": "HSE06", "net_spin_μB": 2, "structure": "One Se lies 1.92 Å outwards from a site of Se, with 1 Ru at 2.21 Å. From it, that site's other neighbours are 3 Mo at 4.15 Å. One Ru lies 0.29 Å inwards from a site of Se, with 2 Se at 2.21 and 2.80 Å and 3 Mo at 2.50 Å."}, "run_times": ["r²SCAN+rVV10 single point in our DFT code (48 atoms): 16 s on 4 vCPUs (AMD EPYC).", "r²SCAN+rVV10 rough relaxations of the search, up to eight in turn, in our DFT code, 20 runs (49 atoms): 47 to 1,895 s each on 4 vCPUs (AMD EPYC 9755).", "relaxations with a learned potential, and not DFT (49 atoms): 3 s on one shared H100.", "r²SCAN+rVV10 single point in our DFT code, 7 runs (108 to 109 atoms): 37 to 162 s each on 16 vCPUs (AMD EPYC, AMD EPYC 9755).", "r²SCAN+rVV10 relaxation in our DFT code, 18 runs (109 atoms): 120 to 385 s each on 16 vCPUs (AMD EPYC 9755, Intel Xeon 6975P-C).", "HSE06 single point in our DFT code (108 atoms): 18 s on one H200.", "HSE06 relaxation in our DFT code, 22 runs (109 atoms): 15 to 45 s each on one H100.", "r²SCAN+rVV10 search for a lower electronic state in our DFT code, 9 runs (109 atoms): 324 to 1,071 s each on 16 vCPUs (AMD EPYC 9755, Intel Xeon 6975P-C, Intel Xeon Platinum 8488C).", "HSE06 search for a lower electronic state in our DFT code, 8 runs (109 atoms): 45 to 99 s each on one H100.", "screened hybrid single point in our DFT code (108 atoms): 23 s on one H200.", "screened hybrid single point with a search for a lower electronic state in our DFT code, 5 runs (109 atoms): 46 to 114 s each on one H100.", "rev-vdW-DF2 single point in our DFT code (108 atoms): 30 s on 16 vCPUs (AMD EPYC).", "rev-vdW-DF2 relaxation with a search for a lower electronic state in our DFT code, 5 runs (109 atoms): 112 to 404 s each on 16 vCPUs (AMD EPYC 9755).", "r²SCAN+rVV10 spin–orbit single point in our DFT code (108 atoms): 14 s on one H200.", "r²SCAN+rVV10 spin–orbit single point with a search for a lower electronic state in our DFT code, 5 runs (109 atoms): 24 to 50 s each on one H100.", "r²SCAN+rVV10 single point in our DFT code (243 atoms): 17 s on one H200.", "r²SCAN+rVV10 relaxation in our DFT code, 5 runs (244 atoms): 21 to 39 s each on one H100."]}